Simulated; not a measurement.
{"formula": "Ca2PbUS6", "space_group": "R3", "property": "Bader charges", "method": {"name": "r²SCAN+rVV10, with Bader's analysis of the density", "program": "our DFT code", "known_error": "In our tests on over 100 crystals, our DFT code's and VASP's mean charges of an element differed by 0.01 e in the median, and by about 0.3 e at most, in perchlorates, where our DFT code's match a calculation with all the electrons."}, "notes": ["A Bader charge is not an oxidation state: in a salt it's usually smaller, and in an alloy it also counts how the atoms share the space.", "Our own script averages the atoms' charges, and gives any maximum of the density on a bond between two like atoms of a non-metal or metalloid to those atoms.", "The values leave out spin–orbit coupling.", "The remaining notes are on the crystal's structure and ground state.", "Without spin–orbit coupling, the gap in r²SCAN+rVV10 of a compound of Pb, Bi or Po can be far wider than the real one, as it is in PbTe and Bi₂Te₃.", "With spin–orbit coupling a gap in r²SCAN+rVV10 is usually too narrow, so it needn't be nearer the real one than the gap without."], "structure": {"cell": {"a": 6.976, "c": 18.563}, "sites": [["Ca", "3a", 0, 0, 0], ["Ca", "3a", 0, 0, 0.4857], ["Pb", "3a", 0, 0, 0.2004], ["U", "3a", 0, 0, 0.686], ["S", "9b", 0.0078, 0.7178, 0.5988], ["S", "9b", 0.0106, 0.3739, 0.4263]], "relaxed_in": "r²SCAN+rVV10", "starting_structure": "a calculated one from the Alexandria database"}, "values": {"mean_charges_e": {"Ca": 1.53, "Pb": 1.13, "U": 2.2, "S": -1.07}, "mean_basin_volumes_Å3": {"Ca": 13.8, "Pb": 24.4, "U": 17.5, "S": 31.9}}, "ground_state": {"method": "r²SCAN+rVV10", "program": "our DFT code", "energy_above_hull_meV_per_atom": 109, "magnetic_order": "none"}, "run_times": {"this_property": ["Our DFT code, r²SCAN+rVV10 single point with Bader charges (10 atoms, 162 k-points): 63 s on 4 vCPUs (Intel Xeon)."]}}